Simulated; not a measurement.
{"formula": "AgGaGeO4", "space_group": "I-4", "property": "surface energy and band edges", "of": {"face": "(1 0 0)", "termination": "O, with O at 0.45 Å and AgGaGe at 1.24 Å beneath it as cut"}, "method": {"name": "r²SCAN on a slab, with HSE06 for the band edges that are marked so", "program": "dft", "known_error": "In our tests on ten faces, ionisation energies were on average 0.4 eV off in HSE06 and 0.8 in r²SCAN, and up to 1.1 and 1.7 too low (MgO), and seven faces' affinities 0.3 and 0.4 eV off on average, and up to 0.9 and 1.2; the surface energy is untested."}, "notes": ["The cut parts groups that share a corner in the crystal, and leaves the bridging O on only one of them. Such a face may bond again in a way that wasn't found, and lie much lower.", "The band edges are the crystal's own, and leave out the face's states in the gap.", "The cut parts a slightly buckled plane of atoms, and a face that ends in the whole plane can have very different values.", "The cut breaks 5.0 Ag–O (2.39 Å) and 5.0 Ga–O (1.84 Å) bonds per nm², for the two new faces together.", "The slab is bare and stoichiometric. A learned potential (PET-OMat) chose its cut and starting positions, from which r²SCAN relaxed it, with its middle held. A reconstruction may have been missed.", "The remaining notes are on the crystal's structure and ground state.", "r²SCAN puts Cu's and Ag's filled d levels too high, so such a compound's gap is typically 0.8 to 1.5 eV too narrow, and can close."], "values": {"surface_energy_J_per_m2": 1.01, "ionisation_energy_eV": 7.67, "electron_affinity_eV": 6.05, "ionisation_energy_hse06_eV": 8.66, "electron_affinity_hse06_eV": 5.74, "gap_at_face_eV": 1.12, "filled_surface_states_above_valence_top_eV": 0.5, "tensile_surface_stress_averaged_over_directions_N_per_m": -0.3, "outer_atoms_move_out_from_slab_middle_A": {"O": -0.08}}, "structure": {"cell": {"a": 5.148, "c": 7.786}, "sites": [["Ag", "2a", 0, 0, 0], ["Ga", "2b", 0, 0, 0.5], ["Ge", "2c", 0, 0.5, 0.25], ["O", "8g", 0.1525, 0.2603, 0.3738]], "relaxed_in": "r²SCAN", "starting_structure": "a calculated one from the Alexandria database", "slab": {"atoms": 42, "thickness_A": 15.4, "surface_cell": {"a": 5.15, "b": 7.79, "gamma": 90.0}}}, "ground_state": {"method": "r²SCAN", "program": "dft", "energy_above_hull_meV_per_atom": 67, "magnetic_order": "none"}, "run_times": {"this_property": ["The learned potential PET-OMat, first guess at the structure, which DFT may not use (7 atoms): 13 s on 4 vCPUs (Intel Xeon).", "The learned potential PET-OMat, screening and relaxations of candidate slabs, 4 runs (at most 128 atoms): from 76 s (1 face) to 10 min (14 faces) on 16 vCPUs, summing to 16 min.", "r²SCAN relaxation in a fixed cell, 7 runs (cell with vacuum): from 18 s (28 atoms, 12 k-points, 6 steps) to 1.8 min (56 atoms, 9 k-points, 8 steps) on 16 vCPUs, summing to 5.2 min.", "r²SCAN single point, 9 runs: from 8 s (7 atoms, 112 k-points) to 36 s (28 atoms, 6 k-points, cell with vacuum) on 4 vCPUs, summing to 3.0 min.", "r²SCAN single point, 11 runs: from 15 s (28 atoms, 16 k-points, cell with vacuum) to 1.9 min (42 atoms, 121 k-points, cell with vacuum) on 16 vCPUs, summing to 5.4 min.", "r²SCAN single point with band energies, 3 runs (42 atoms, cell with vacuum): from 38 s (12 k-points, bands at 22 k-points) to 43 s (12 k-points, bands at 29 k-points) on 16 vCPUs (AMD EPYC), summing to 2.0 min.", "r²SCAN single point with band energies, 2 runs (7 atoms, bands at 1 k-point): 5 s (4×4×4 k-mesh) and 6 s (5×5×5 k-mesh) on 4 vCPUs (Intel Xeon).", "HSE06 single point with band energies (7 atoms, 5×5×5 k-mesh, bands at 2 k-points): 15 s on 16 vCPUs (AMD EPYC).", "HSE06 single point, 3 runs (28 atoms, cell with vacuum): from 35 s to 46 s (both of those: 6 k-points) on 16 vCPUs (AMD EPYC), summing to 2.0 min.", "Together these used 8.4 vCPU-hours.", "These runs were for 5 cuts of its faces together."]}}